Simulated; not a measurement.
{"material": "amorphous Si₇₄B₂₁Zr₅ oxide", "family": "silicate glasses and oxynitrides", "design": {"base": "Si", "second": "Zr", "second_percent": 5, "third": "B", "third_percent": 21, "fourth": null, "fourth_percent": 0, "nitrogen": 0}, "nominal_atomic_percent": {"B": 7.25, "O": 65.46, "Si": 25.56, "Zr": 1.73}, "method": "One cell of this glass, which learned potentials quenched from the melt and DFT then relaxed. One cell's values scatter about the glass's. Springs kept the hot anions from pairing. So fast a quench leaves more disorder than a real glass has, and the composition may really crystallise or unmix. VASP then calculated the cells in r²SCAN+rVV10 at one k-point, without spin. A cell counts as relaxed if no force is over 0.15 eV/Å. A learned potential proposes how the ions follow a strain or a field, and directions in which it slides are pinned. That can leave one cell's modulus a fifth too high. The moduli are Voigt's averages, an upper bound. Neighbours are counted within 1.32 times the cation's usual distance to its three nearest anions, and their means are over the cations. The mean bond length averages each kind of bond's median. The formation energy is from the elements' crystals and molecules, whose runs had their own cutoff and k-meshes, with no correction. The electrons' responses are plain r²SCAN's. The spectrum is of independent electrons on a finer mesh, with the empty bands raised by HSE06's shift. Tauc's line is fitted where α is 30,000 to 200,000 per cm, and no gap is given where it ends well below the cells' lowest transitions. The index is at 633 nm, from ε∞ in a finite field, with that spectrum's dispersion.", "check_against_measurements": {"summary": "Against measurements on dense films and bulk glasses of oxides and oxynitrides, this method's mean error, and its root-mean-square error in a change, were: density 1% low and 5% (45 cases); Young's modulus 18% low and 21% (29 cases); index 1% high and 3% (34 cases); dielectric constant κ 3% low and 37% (76 cases); Tauc gap 13% low and 23% (31 cases, and 1 with no value). Over amorphous materials of all sorts, they were 1% high and 2% for 50 bond lengths, and 1% high and 13% for 53 coordination numbers. No formation energy or thermal conductivity was compared.", "properties": {"density": {"bar": "met", "least_change_taken_as_resolved": "12%"}, "Young's modulus": {"bar": "missed, with an error in a change of 21% (23% among films), against a bar of 11% and 64% for predicting no change", "least_change_taken_as_resolved": "26%"}, "refractive index": {"bar": "missed, with an error in a change of 4.1% among films, against a bar of 3.5% and 19% for predicting no change", "least_change_taken_as_resolved": "7%"}, "dielectric constant κ": {"bar": "missed, with an error in a change of 37% (45% among films), against a bar of 15% and 90% for predicting no change", "least_change_taken_as_resolved": "45%"}, "Tauc gap": {"bar": "missed, with an error in a change of 23%, against a bar of 9% and 39% for predicting no change", "least_change_taken_as_resolved": "26%"}, "mean bond length": {"bar": "missed, with an error in a change of 2.7% among films, against a bar of 2% and 22% for predicting no change", "least_change_taken_as_resolved": "4%"}, "mean coordination number": {"bar": "missed, with an error in a change of 13% (15% among films), against a bar of 10% and 69% for predicting no change", "least_change_taken_as_resolved": "17%"}}}, "atoms_in_the_cell": {"B": 6, "O": 63, "Si": 25, "Zr": 2}, "density_g_per_cm3": 2.357, "youngs_modulus_gpa": 63.067, "mean_coordination": 3.879, "mean_bond_length_angstrom": 1.613, "formation_energy_ev_per_atom": -2.942, "bulk_modulus_gpa": 39.994, "shear_modulus_gpa": 25.488, "failures": [], "structure_from_the_learned_potential": {"cubic_cell_side_angstrom": 11.138, "positions_angstrom": {"B": [[9.297, 7.527, 6.671], [6.986, 3.907, 5.122], [6.305, 2.373, 3.176], [4.425, 8.391, 5.709], [9.379, 6.023, 10.386], [8.665, 2.451, 2.128]], "O": [[4.318, 5.248, 10.223], [9.7, 8.866, 9.792], [0.254, 3.435, 8.979], [5.293, 1.461, 3.085], [2.611, 3.548, 0.01], [9.612, 1.83, 10.07], [10.434, 5.84, 9.547], [9.2, 3.682, 2.03], [7.325, 2.251, 2.288], [8.064, 10.175, 0.221], [8.192, 3.366, 5.47], [7.581, 8.08, 1.81], [8.24, 2.47, 7.935], [2.362, 6.682, 2.393], [6.867, 10.549, 2.516], [6.494, 5.006, 5.726], [8.132, 7.283, 7.346], [3.486, 5.137, 4.24], [0.727, 0.221, 5.959], [2.152, 1.797, 1.897], [9.738, 0.534, 4.471], [3.524, 7.292, 5.902], [9.465, 1.357, 2.002], [5.786, 6.807, 8.843], [5.681, 7.957, 5.682], [11.108, 7.856, 2.942], [9.331, 9.879, 2.509], [1.601, 4.264, 2.384], [2.477, 0.121, 7.923], [1.235, 1.244, 9.948], [0.036, 10.262, 8.209], [9.613, 5.838, 0.58], [6.229, 3.354, 4.119], [2.706, 0.377, 4.052], [0.461, 11.105, 2.673], [0.712, 2.072, 4.174], [0.525, 6.382, 4.949], [0.185, 2.956, 0.472], [8.146, 6.381, 9.895], [9.4, 7.537, 5.3], [10.356, 2.295, 6.393], [4.009, 9.627, 5.298], [4.093, 4.809, 1.722], [2.643, 10.213, 10.33], [10.488, 7.799, 7.418], [9.75, 4.622, 7.324], [1.106, 8.188, 9.417], [3.54, 7.76, 10.148], [7.188, 8.81, 9.276], [5.57, 6.868, 3.077], [7.311, 5.499, 1.764], [5.191, 3.006, 0.157], [8.424, 11.047, 8.861], [1.592, 8.534, 0.854], [6.8, 1.601, 9.911], [1.135, 5.583, 7.705], [2.212, 8.981, 3.486], [5.646, 7.114, 0.389], [1.649, 9.008, 6.674], [5.327, 0.395, 0.618], [4.023, 1.25, 9.702], [4.357, 10.147, 2.636], [9.484, 5.9, 3.282]], "Si": [[4.084, 4.163, 0.24], [8.341, 9.769, 9.836], [1.277, 10.489, 7.165], [5.454, 0.104, 2.195], [10.919, 1.312, 5.279], [1.545, 1.069, 3.193], [2.24, 8.663, 10.512], [3.34, 10.048, 3.887], [7.344, 7.276, 8.786], [8.262, 1.484, 9.214], [2.604, 0.468, 9.505], [10.995, 4.875, 8.375], [7.937, 9.641, 1.747], [10.897, 8.761, 8.731], [9.107, 3.226, 6.795], [1.499, 8.028, 2.396], [0.03, 2.323, 10.125], [2.882, 5.209, 2.76], [8.901, 5.257, 1.916], [4.826, 6.772, 10.178], [10.003, 0.137, 2.909], [6.474, 6.893, 1.756], [5.341, 1.546, 10.627], [10.398, 6.947, 4.102], [1.598, 3.158, 1.208]], "Zr": [[5.139, 6.159, 4.851], [1.559, 7.054, 6.45]]}}, "structure_relaxed_by_dft": {"cubic_cell_side_angstrom": 11.131, "positions_angstrom": {"B": [[9.3, 7.522, 6.662], [6.991, 3.892, 5.114], [6.3, 2.358, 3.157], [4.445, 8.395, 5.712], [9.366, 6.028, 10.379], [8.655, 2.439, 2.098]], "O": [[4.325, 5.244, 10.228], [9.689, 8.845, 9.778], [0.24, 3.437, 8.982], [5.283, 1.445, 3.066], [2.605, 3.559, 0.016], [9.598, 1.832, 10.082], [10.429, 5.845, 9.544], [9.183, 3.676, 2.012], [7.317, 2.228, 2.264], [8.072, 10.168, 0.228], [8.198, 3.355, 5.47], [7.593, 8.061, 1.808], [8.245, 2.478, 7.939], [2.374, 6.689, 2.386], [6.846, 10.516, 2.513], [6.496, 4.995, 5.722], [8.139, 7.292, 7.346], [3.478, 5.151, 4.257], [0.701, 0.192, 5.935], [2.156, 1.806, 1.902], [9.717, 0.568, 4.454], [3.539, 7.295, 5.903], [9.461, 1.347, 1.972], [5.774, 6.807, 8.833], [5.705, 7.949, 5.714], [11.092, 7.842, 2.924], [9.325, 9.87, 2.524], [1.604, 4.273, 2.396], [2.461, 0.144, 7.904], [1.225, 1.244, 9.949], [0.041, 10.247, 8.207], [9.592, 5.849, 0.584], [6.243, 3.333, 4.108], [2.708, 0.377, 4.059], [0.465, 11.104, 2.678], [0.719, 2.081, 4.181], [0.526, 6.374, 4.935], [0.181, 2.961, 0.486], [8.132, 6.374, 9.881], [9.401, 7.534, 5.291], [10.362, 2.293, 6.404], [4.034, 9.621, 5.274], [4.099, 4.805, 1.735], [2.633, 10.207, 10.302], [10.497, 7.788, 7.403], [9.753, 4.632, 7.313], [1.105, 8.169, 9.418], [3.538, 7.756, 10.147], [7.176, 8.807, 9.277], [5.543, 6.897, 3.079], [7.288, 5.49, 1.777], [5.184, 2.994, 0.17], [8.428, 11.041, 8.859], [1.594, 8.544, 0.858], [6.79, 1.6, 9.898], [1.147, 5.584, 7.704], [2.19, 8.971, 3.507], [5.645, 7.118, 0.392], [1.671, 9.001, 6.668], [5.324, 0.376, 0.602], [4.013, 1.256, 9.691], [4.323, 10.129, 2.61], [9.465, 5.887, 3.282]], "Si": [[4.084, 4.159, 0.251], [8.338, 9.761, 9.834], [1.272, 10.479, 7.151], [5.437, 0.082, 2.18], [10.908, 1.316, 5.276], [1.552, 1.076, 3.199], [2.238, 8.658, 10.506], [3.329, 10.036, 3.882], [7.335, 7.275, 8.775], [8.258, 1.484, 9.213], [2.593, 0.477, 9.491], [10.993, 4.881, 8.374], [7.937, 9.624, 1.751], [10.893, 8.743, 8.725], [9.111, 3.229, 6.795], [1.495, 8.026, 2.395], [0.023, 2.327, 10.132], [2.887, 5.218, 2.769], [8.884, 5.25, 1.912], [4.826, 6.772, 10.175], [9.997, 0.143, 2.9], [6.463, 6.892, 1.764], [5.333, 1.54, 10.616], [10.385, 6.936, 4.09], [1.595, 3.168, 1.216]], "Zr": [[5.148, 6.163, 4.86], [1.572, 7.043, 6.432]]}}, "run_times": ["melt and quench on the learned potential PET-MAD-S 1.6 (with VASP's single points, to correct its pressure), 6 runs (96 to 104 atoms): 6,264 to 8,417 s each on 4 vCPUs (AMD EPYC).", "r²SCAN+rVV10 relaxation in VASP, 6 runs (96 to 104 atoms): 225 to 974 s each on 16 vCPUs (AMD EPYC, Intel Xeon).", "r²SCAN response to a field in VASP, 4 runs (99 to 104 atoms): 1,346 to 2,334 s each on 16 vCPUs (AMD EPYC).", "r²SCAN response to a field in VASP (again, by damped steps, as the Born charges had missed their sum rule), 4 runs (99 to 104 atoms): 1,838 to 4,058 s each on 16 vCPUs (AMD EPYC, Intel Xeon).", "r²SCAN+rVV10 force constants in VASP, 4 runs (99 to 104 atoms): 618 to 1,129 s each on 16 vCPUs (AMD EPYC).", "r²SCAN+rVV10 elastic constants in VASP, 6 runs (96 to 104 atoms): 765 to 1,332 s each on 16 vCPUs (AMD EPYC, Intel Xeon).", "HSE06 levels in VASP, 4 runs (99 to 104 atoms): 126 to 274 s each on 16 vCPUs (AMD EPYC).", "r²SCAN optical spectrum in VASP, 4 runs (99 to 104 atoms): 475 to 863 s each on 16 vCPUs (AMD EPYC)."]}